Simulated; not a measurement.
{"formula": "Zr5Pd", "space_group": "Cmmm", "property": "Bader charges", "method": {"name": "r²SCAN, with Bader's analysis of the density", "program": "our DFT code", "known_error": "In our tests on over 100 crystals, our DFT code's and VASP's mean charges of an element differed by 0.01 e in the median, and by about 0.3 e at most, in perchlorates, where our DFT code's match a calculation with all the electrons."}, "notes": ["Sites are numbered by element in the order of the structure's list, and are given only where an element's atoms differ by 0.05 e or more.", "A Bader charge is not an oxidation state: in a salt it's usually smaller, and in an alloy it also counts how the atoms share the space.", "Our own script averages the atoms' charges, and gives any maximum of the density on a bond between two like atoms of a non-metal or metalloid to those atoms.", "Electrons between the atoms, as in an electride, count as an atom's unless the density has a maximum there."], "caution": "The crystal's structure or ground state is in some doubt; see the notes after the results.", "values": {"mean_charges_e": {"Zr": 0.38, "Pd": -1.88}, "charges_of_unlike_sites_e": {"Zr1": 0.76, "Zr2": 0.43, "Zr3": 0.13}, "mean_basin_volumes_Å3": {"Zr": 20.5, "Pd": 26.0}}, "structure": {"cell": {"a": 4.906, "b": 15.094, "c": 3.469}, "sites": [["Zr", "2a", 0, 0, 0], ["Zr", "4i", 0, 0.3501, 0], ["Zr", "4j", 0, 0.177, 0.5], ["Pd", "2c", 0.5, 0, 0.5]], "relaxed_in": "r²SCAN", "starting_structure": "a calculated one from the Alexandria database"}, "ground_state": {"method": "r²SCAN", "program": "our DFT code", "energy_above_hull_meV_per_atom": 84, "magnetic_order": "none"}, "notes_on_the_results": {"notes": ["The remaining notes are on the crystal's structure and ground state.", "Another structure of this formula, one from Alexandria in space group P4/mmm, lies 45 meV per atom below the crystal."]}, "run_times": {"this_property": ["Our DFT code, r²SCAN single point with Bader charges (6 atoms, 672 k-points): 43 s on 4 vCPUs (Intel Xeon)."]}}